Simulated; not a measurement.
{"formula": "Y4Mg3Pt", "space_group": "P4/mmm", "property": "Bader charges", "method": {"name": "r²SCAN, with Bader's analysis of the density", "program": "our DFT code", "known_error": "In our tests on over 100 crystals, our DFT code's and VASP's mean charges of an element differed by 0.01 e in the median, and by about 0.3 e at most, in perchlorates, where our DFT code's match a calculation with all the electrons."}, "notes": ["Sites are numbered by element in the order of the structure's list, and are given only where an element's atoms differ by 0.05 e or more.", "A Bader charge is not an oxidation state: in a salt it's usually smaller, and in an alloy it also counts how the atoms share the space.", "Our own script averages the atoms' charges, and gives any maximum of the density on a bond between two like atoms of a non-metal or metalloid to those atoms.", "Electrons between the atoms, as in an electride, count as an atom's unless the density has a maximum there.", "The values leave out spin–orbit coupling."], "caution": "The crystal's structure or ground state is in some doubt; see the notes after the results.", "values": {"mean_charges_e": {"Y": 1.19, "Mg": -0.77, "Pt": -2.46}, "charges_of_unlike_sites_e": {"Y1": 0.93, "Y2": 1.45, "Mg1": -0.85, "Mg2": -0.72}, "mean_basin_volumes_Å3": {"Y": 21.1, "Mg": 28.7, "Pt": 35.2}}, "structure": {"cell": {"a": 3.661, "c": 15.349}, "sites": [["Y", "2g", 0, 0, 0.1315], ["Y", "2g", 0, 0, 0.3954], ["Mg", "1c", 0.5, 0.5, 0], ["Mg", "2h", 0.5, 0.5, 0.26], ["Pt", "1d", 0.5, 0.5, 0.5]], "relaxed_in": "r²SCAN", "starting_structure": "a calculated one from the Alexandria database"}, "ground_state": {"method": "r²SCAN", "program": "our DFT code", "energy_above_hull_meV_per_atom": 41, "magnetic_order": "antiferromagnetic", "kind_of_order_is_decided_in_this_method": false}, "notes_on_the_results": {"notes": ["The remaining notes are on the crystal's structure and ground state.", "The magnetic order is undecided, since the lowest states are too close to rank with confidence. DFT often gives a metal weak moments that the real one lacks, so this one's may not be real."]}, "run_times": {"this_property": ["Our DFT code, r²SCAN single point with Bader charges (16 atoms, 242 k-points, spin-polarised): 80 s on 16 vCPUs (AMD EPYC)."]}}